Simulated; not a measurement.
{"formula": "Zr2FeNiSb2", "space_group": "R3m", "property": "electric field gradients and quadrupole couplings", "method": {"name": "r²SCAN", "program": "our DFT code", "known_error": "In our tests on 74 crystals, 83 quadrupole couplings of various elements lay typically 10% from the measured ones, and within 25% four times in five, though small ones can be far off."}, "notes": ["The gradients are for atoms at rest. Vzz is the tensor's principal value of largest size. A coupling is the size of eQVzz/h, for the isotope's tabulated quadrupole moment Q (Stone, IAEA, INDC(NDS)-0833, 2021). A site's number counts its element's sites in the structure's order.", "Spin–orbit coupling is left out, which can move the gradients at and beside Sb. In our tests it moved some heavy elements' by next to nothing, and Bi's in Bi₂Se₃ by over half.", "The gradient at Ni is less sure than the known error says. In our repeats of gradients over 0.3 × 10²¹ V/m² that passed our other checks, our DFT code's and VASP's sizes differed by over a quarter at 17 of 48 sites of Ni and 12 of 44 of Ir, against 4% of all others."], "caution": "The crystal's structure or ground state is in some doubt; see the notes after the results.", "values": {"sites": {"Zr1": {"Vzz_1e21_V_per_m2": -2.86, "asymmetry": 0.0, "isotope": "91Zr", "quadrupole_coupling_size_MHz": 12.2, "highest_NQR_line_MHz": 3.65}, "Zr2": {"Vzz_1e21_V_per_m2": 2.99, "asymmetry": 0.0, "isotope": "91Zr", "quadrupole_coupling_size_MHz": 12.7, "highest_NQR_line_MHz": 3.82}, "Fe": {"Vzz_1e21_V_per_m2": 1.38, "asymmetry": 0.0}, "Ni": {"Vzz_1e21_V_per_m2": -1.14, "asymmetry": 0.0, "isotope": "61Ni", "quadrupole_coupling_size_MHz": 4.47, "highest_NQR_line_MHz": 2.23}, "Sb1": {"Vzz_1e21_V_per_m2": -5.52, "asymmetry": 0.0, "Vzz_axis": "along c (towards a neighbouring Fe)", "isotope": "121Sb", "quadrupole_coupling_size_MHz": 72.5, "highest_NQR_line_MHz": 21.8}, "Sb2": {"Vzz_1e21_V_per_m2": 7.09, "asymmetry": 0.0, "Vzz_axis": "along c (towards a neighbouring Ni)", "isotope": "121Sb", "quadrupole_coupling_size_MHz": 93.1, "highest_NQR_line_MHz": 27.9}}}, "structure": {"cell": {"a": 4.32, "c": 20.992}, "sites": [["Zr", "3a", 0, 0, 0], ["Zr", "3a", 0, 0, 0.4947], ["Fe", "3a", 0, 0, 0.1198], ["Ni", "3a", 0, 0, 0.6233], ["Sb", "3a", 0, 0, 0.2454], ["Sb", "3a", 0, 0, 0.7497]], "relaxed_in": "r²SCAN", "starting_structure": "a calculated one, made by putting other elements into a structure from the Materials Project or the Crystallography Open Database and relaxing it with the learned potential PET-OMat"}, "ground_state": {"method": "r²SCAN", "program": "our DFT code", "energy_above_hull_meV_per_atom": 0, "magnetic_order": "none"}, "notes_on_the_results": {"notes": ["By Löwdin's projections, Sb1's p orbital along the axis of Vzz holds 1.29 electrons, and the two across it 1.27 each on average; Sb2's p orbital along the axis of Vzz holds 1.23 electrons, and the two across it 1.24 each on average. These counts move charge from anions to cations, so they compare only between sites with like neighbours, and to about 0.03 electron. In our tests an imbalance of under 0.2 electron followed the gradient poorly.", "The remaining notes are on the crystal's structure and ground state.", "Without spin–orbit coupling, a narrow gap in r²SCAN of a compound of Sb, Te, Hg or Tl can be too wide as well as too narrow."]}, "run_times": {"this_property": ["Our DFT code, r²SCAN single point with electric field gradients (6 atoms, 392 k-points): 13 s on 4 vCPUs (AMD EPYC).", "Our DFT code, r²SCAN single point (6 atoms, 392 k-points): 20 s on 4 vCPUs (AMD EPYC).", "Together these used 2.2 vCPU-minutes."]}}